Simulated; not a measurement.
{"material": "ZrNi₃ on Ge(110)", "family": "metallic compounds on silicon and germanium", "design": {"semiconductor": "Ge", "face": "(110)", "contact": "ZrNi3"}, "name": "ZrNi₃ on Ge(110)", "semiconductor": "Ge", "semiconductor_face": "(110)", "contact": "ZrNi3", "contact_structure": "relaxed from COD 1523228", "contact_space_group": "P6_3/mmc", "spin": "none, so any magnetic order is left out", "terminating_element": null, "segregated_element": null, "method": "Periodic cells of alternating semiconductor and contact, each with two interfaces and its own orientation of the contact, which takes the strain. The learned potential PET-MAD chose each cell's endings and arrangement. Our DFT code then relaxed all but the semiconductor's middle in r²SCAN (PAW, 480 eV). A barrier joins r²SCAN's Fermi level to the bulk's HSE06 band edges through the electrostatic potential in that middle, with spin–orbit coupling in the valence edge. It and the interface energy are means of the cell's two interfaces. The interface energy is against the bulk semiconductor and the strained contact, whose strain energy is the learned potential's, at the chemical potentials given, which are in the middle of any range that is left free, and against the pure element for any added atoms. That with no reservoir has each cell at the potentials that favour it least, of those that the two crystals allow. A relaxation has settled once its forces are under 0.12 eV/Å and the next step promises under 0.03 eV, or once they are under 0.35 eV/Å and two steps have gained under 0.03 eV.", "check_against_measurements": {"summary": "This method failed its comparison with measurements on such contacts. Against published barriers of 12 compound contacts on Si and Ge, half of them sputtered nitrides and most with one reading, it was 0.30 eV off (root mean square). The difference between two contacts was 0.36 eV off, which is worse than the 0.26 eV of predicting none, and had the right sign in only 7 of 18 pairs that differ by 0.2 eV or more. Three of the nitrides, including the worst miss, had an amorphous layer at the interface, which the calculation lacks, but it fails without them too. SiGe and interface energies are unchecked. So these values are this method's, and aren't known to be a real contact's.", "properties": {}}, "known_limit": "In the comparison with measurements, six of the seven contacts on Ge whose electron barriers were calculated under 0.35 eV measure 0.49 to 0.60 eV. So a low calculated electron barrier on Ge, or a high one for holes, is probably not a real contact's.", "notes": ["every interface is clean and at 0 K; the search lets the outer 3 to 4 Å of each crystal mix, which for a reactive metal can take up most or all of the contact, as that may be only 11 Å thick", "the search is short and can miss the lowest arrangement, and the barriers have no image lowering or band bending", "the k-mesh is shifted to leave out the zone's centre, so states at a band's very edge aren't sampled; a negative barrier means that the Fermi level lies in the band, and its size is rough", "VASP supplied the band edges' small steps from the k-mesh to the true extrema, and the spin–orbit shift"], "caution": "Some of these results are doubtful; see the notes after them.", "electron_barrier_eV": 0.49, "hole_barrier_eV": 0.17, "hse06_band_gap_eV": 0.65, "interface_energy_J_per_m2": 0.71, "interface_energy_with_no_reservoir_J_per_m2": 0.9, "values_are": "means over the cells", "cells_without_a_result": 0, "barrier_standard_error_eV": 0.1, "barrier_standard_error_is": "from the 0.14 eV by which such a contact's cells usually scatter", "chemical_potentials_against_the_elements_eV": {"Ge": 0.0, "Zr": -0.89, "Ni": -0.3}, "cells": [{"contact_face": "(10-10)", "contact_strains_percent": [3.5, -2.1], "area_angstrom2": 91.1, "formula": "Ge104Ni70Zr27", "electron_barrier_eV": 0.49, "hole_barrier_eV": 0.16, "interface_energy_J_per_m2": 0.72, "k_mesh": [4, 2, 1], "largest_force_eV_per_angstrom": 0.113, "relaxation_settled": true, "thickest_mixed_layer_angstrom": 2.4, "contact_atoms": 97, "contact_atoms_over_3.6_angstrom_from_the_semiconductors": 58, "structure_from_the_learned_potential": {"lattice_angstrom": [[4.013, 5.676, 0.0], [-12.04, 5.676, 0.0], [-1.344, -0.925, 40.041]], "species": ["Ni", "Ni", "Ni", "Ni", "Ni", "Ni", "Ni", "Ni", "Ni", "Zr", "Ni", "Ni", "Zr", "Zr", "Zr", "Ni", "Ni", "Zr", "Ni", "Zr", "Ni", "Zr", "Zr", "Ni", "Ni", "Ni", "Ni", "Ni", "Ge", "Ni", "Ni", "Ni", "Ge", "Ge", "Ge", "Ge", "Ge", "Ge", "Ge", "Zr", "Ge", "Ge", "Ge", "Ge", "Ge", "Ge", "Ge", "Ge", "Ge", "Ge", "Ge", "Ge", "Ge", "Ge", "Ge", "Ge", "Ge", "Ge", "Ge", "Ge", "Ge", "Ge", "Ge", "Ge", "Ge", "Ge", "Ge", "Ge", "Ge", "Ge", "Ge", "Ge", "Ge", "Ge", "Ge", "Ge", "Ge", "Ge", "Ge", "Ge", "Ge", "Ge", "Ge", "Ge", "Ge", "Ge", "Ge", "Ge", "Ge", "Ge", "Ge", "Ge", "Ge", "Ge", "Ge", "Ge", "Ge", "Ge", "Ge", "Ge", "Ge", "Ge", "Ge", "Ge", "Ge", "Ge", "Ge", "Ge", "Ge", "Ge", "Ge", "Ge", "Ge", "Ge", "Ge", "Ge", "Ge", "Ge", "Ge", "Ge", "Ge", "Ge", "Ge", "Ge", "Ge", "Ge", "Ge", "Ge", "Zr", "Zr", "Ge", "Ni", "Ge", "Ge", "Ge", "Ge", "Ge", "Ni", "Ni", "Ge", "Ni", "Ni", "Ge", "Ni", "Ni", "Ni", "Ni", "Zr", "Ni", "Zr", "Zr", "Zr", "Ni", "Zr", "Zr", "Ni", "Zr", "Ni", "Ni", "Zr", "Ni", "Ni", "Ni", "Ni", "Ni", "Ni", "Ni", "Ni", "Ni", "Ni", "Ni", "Ni", "Ni", "Ni", "Ni", "Ni", "Ni", "Ni", "Ni", "Ni", "Ni", "Zr", "Zr", "Zr", "Zr", "Zr", "Zr", "Zr", "Zr", "Ni", "Ni", "Ni", "Ni", "Ni", "Ni", "Ni", "Ni", "Ni", "Ni", "Ni", "Ni"], "cartesian_positions_angstrom": [[-4.28, 5.494, -16.976], [-6.62, 4.816, -16.967], [-5.268, 9.816, -16.924], [-0.607, 1.999, -16.931], [1.75, 2.68, -16.931], [0.743, 6.886, -16.921], [-1.601, 6.209, -16.924], [-7.591, 9.115, -16.904], [0.078, 4.438, -16.437], [-3.489, 7.993, -16.236], [-5.951, 7.321, -16.245], [-10.931, 5.994, -16.188], [-2.463, 3.753, -16.106], [2.607, 5.127, -16.097], [-8.43, 6.631, -16.089], [-4.958, 2.927, -16.179], [-1.944, 1.615, -14.736], [-5.398, 5.181, -14.705], [-2.882, 5.972, -14.625], [-6.372, 9.505, -14.565], [-7.792, 4.371, -14.573], [0.467, 2.663, -14.549], [-0.303, 6.121, -14.519], [-8.874, 8.773, -14.44], [0.002, 0.089, -13.964], [-9.728, 6.482, -13.838], [-4.64, 7.574, -13.76], [-7.155, 6.833, -13.713], [-2.272, 8.156, -13.741], [-3.984, 2.985, -13.724], [-1.784, 3.92, -13.474], [1.872, 5.078, -13.372], [-3.604, 5.104, -12.56], [-2.277, 1.779, -12.505], [-8.502, 5.121, -12.508], [-9.962, 8.311, -12.213], [0.028, 4.328, -12.157], [-8.024, 9.974, -12.149], [-6.122, 8.252, -12.074], [-6.063, 4.197, -11.686], [-1.967, 7.344, -10.276], [-2.027, 1.305, -10.091], [-3.908, 5.764, -10.096], [-0.092, 5.662, -10.066], [-7.997, 11.309, -10.048], [-10.024, 7.107, -10.032], [-5.997, 7.078, -9.963], [-8.02, 5.648, -9.985], [-1.97, 8.476, -8.074], [-2.012, 2.806, -8.09], [-3.987, 4.274, -8.078], [-0.042, 4.266, -8.044], [1.987, 2.861, -8.028], [-8.027, 9.931, -8.024], [-6.019, 8.524, -7.988], [-8.0, 4.215, -7.991], [-6.02, 7.095, -6.02], [-2.007, 7.095, -6.02], [-10.033, 7.095, -6.02], [-2.007, 1.419, -6.02], [-8.027, 5.676, -6.02], [-4.013, 5.676, -6.02], [0.0, 0.0, -6.02], [0.0, 5.676, -6.02], [-8.027, 4.257, -4.013], [-4.013, 4.257, -4.013], [-8.027, 9.932, -4.013], [0.0, 4.257, -4.013], [-6.02, 8.514, -4.013], [-6.02, 2.838, -4.013], [2.007, 2.838, -4.013], [-2.007, 2.838, -4.013], [-6.02, 7.095, -2.007], [-2.007, 7.095, -2.007], [-10.033, 7.095, -2.007], [-2.007, 1.419, -2.007], [-8.027, 5.676, -2.007], [-4.013, 5.676, -2.007], [0.0, 0.0, -2.007], [0.0, 5.676, -2.007], [-8.027, 4.257, 0.0], [-4.013, 4.257, 0.0], [-8.027, 9.932, 0.0], [0.0, 4.257, 0.0], [-6.02, 8.514, 0.0], [-6.02, 2.838, 0.0], [2.007, 2.838, 0.0], [-2.007, 2.838, 0.0], [-6.02, 7.095, 2.007], [-2.007, 7.095, 2.007], [-10.033, 7.095, 2.007], [-2.007, 1.419, 2.007], [-8.027, 5.676, 2.007], [-4.013, 5.676, 2.007], [0.0, 0.0, 2.007], [0.0, 5.676, 2.007], [-8.027, 4.257, 4.013], [-4.013, 4.257, 4.013], [-8.027, 9.932, 4.013], [0.0, 4.257, 4.013], [-6.02, 8.514, 4.013], [-6.02, 2.838, 4.013], [2.007, 2.838, 4.013], [-2.007, 2.838, 4.013], [-6.02, 7.095, 6.02], [-2.007, 7.095, 6.02], [-10.033, 7.095, 6.02], [-2.007, 1.419, 6.02], [-8.027, 5.676, 6.02], [-4.013, 5.676, 6.02], [0.0, 0.0, 6.02], [0.0, 5.676, 6.02], [-8.012, 9.898, 8.013], [-4.024, 4.261, 8.024], [-1.991, 2.896, 7.999], [1.991, 2.864, 8.027], [-2.009, 8.504, 8.051], [0.014, 4.317, 8.055], [-8.042, 4.273, 8.071], [-6.01, 8.47, 8.064], [-11.97, 5.673, 10.006], [-3.967, 5.661, 10.04], [-10.003, 7.155, 10.047], [-1.927, 7.079, 10.082], [-2.049, 1.533, 10.04], [-6.065, 6.978, 10.114], [-8.095, 5.584, 10.183], [-0.013, 5.53, 10.221], [-5.115, 9.117, 11.628], [2.031, 5.21, 11.97], [-6.354, 3.121, 11.97], [-0.287, 7.443, 12.025], [-4.008, 4.279, 12.067], [-10.385, 8.105, 12.317], [-1.969, 2.58, 12.395], [-7.322, 10.679, 12.469], [-6.609, 7.032, 12.83], [-8.399, 8.446, 13.459], [-0.118, 1.463, 13.477], [-0.7, 5.813, 13.683], [-5.599, 4.8, 13.763], [-3.037, 5.295, 13.981], [-7.923, 4.058, 14.008], [-6.234, 9.218, 14.054], [1.606, 6.532, 14.056], [-2.269, 7.794, 14.111], [-1.335, 3.472, 14.558], [-9.851, 6.21, 14.627], [-8.372, 10.636, 14.665], [-3.9, 2.878, 14.763], [1.241, 3.855, 14.76], [-4.69, 7.096, 14.874], [-7.288, 6.272, 14.905], [-0.791, 1.391, 16.201], [-7.794, 8.526, 16.228], [-5.238, 9.303, 16.374], [-1.794, 5.696, 16.294], [0.699, 6.317, 16.378], [-4.262, 4.966, 16.441], [-6.682, 4.144, 16.392], [-10.312, 7.788, 16.6], [-10.961, 5.342, 17.014], [2.395, 4.574, 17.055], [-2.593, 3.156, 17.065], [-8.591, 6.024, 17.071], [0.025, 3.887, 17.07], [-5.97, 6.741, 17.122], [-4.887, 2.452, 17.163], [-3.643, 7.414, 17.207], [-5.438, 4.611, 18.577], [-6.446, 8.893, 18.477], [0.516, 1.749, 18.572], [-0.442, 6.005, 18.526], [-8.113, 3.892, 18.538], [-9.084, 8.155, 18.569], [-2.108, 1.021, 18.481], [-3.091, 5.292, 18.549], [-4.798, 7.082, 19.286], [-9.802, 5.674, 19.19], [1.242, 4.234, 19.201], [-3.757, 2.813, 19.254], [-7.304, 6.386, 19.344], [-8.287, 10.632, 19.334], [-1.268, 3.519, 19.328], [-2.26, 7.777, 19.378], [-4.269, 4.941, 20.868], [-5.293, 9.236, 20.843], [-10.284, 7.791, 20.864], [0.746, 6.347, 20.85], [-6.792, 4.239, 20.952], [-7.788, 8.524, 20.986], [-0.764, 1.398, 20.972], [-1.766, 5.642, 20.978], [-3.443, 7.436, 21.675], [-8.465, 6.037, 21.683], [2.596, 4.624, 21.706], [-2.478, 3.161, 21.617], [-6.13, 6.722, 21.639], [-11.12, 5.317, 21.693], [-0.054, 3.874, 21.613], [-5.118, 2.423, 21.712]]}, "structure_relaxed_in_r2scan": {"lattice_angstrom": [[4.013, 5.676, 0.0], [-12.04, 5.676, 0.0], [-1.332, -0.927, 39.956]], "species": ["Ni", "Ni", "Ni", "Ni", "Ni", "Ni", "Ni", "Ni", "Ni", "Zr", "Ni", "Ni", "Zr", "Zr", "Zr", "Ni", "Ni", "Zr", "Ni", "Zr", "Ni", "Zr", "Zr", "Ni", "Ni", "Ni", "Ni", "Ni", "Ge", "Ni", "Ni", "Ni", "Ge", "Ge", "Ge", "Ge", "Ge", "Ge", "Ge", "Zr", "Ge", "Ge", "Ge", "Ge", "Ge", "Ge", "Ge", "Ge", "Ge", "Ge", "Ge", "Ge", "Ge", "Ge", "Ge", "Ge", "Ge", "Ge", "Ge", "Ge", "Ge", "Ge", "Ge", "Ge", "Ge", "Ge", "Ge", "Ge", "Ge", "Ge", "Ge", "Ge", "Ge", "Ge", "Ge", "Ge", "Ge", "Ge", "Ge", "Ge", "Ge", "Ge", "Ge", "Ge", "Ge", "Ge", "Ge", "Ge", "Ge", "Ge", "Ge", "Ge", "Ge", "Ge", "Ge", "Ge", "Ge", "Ge", "Ge", "Ge", "Ge", "Ge", "Ge", "Ge", "Ge", "Ge", "Ge", "Ge", "Ge", "Ge", "Ge", "Ge", "Ge", "Ge", "Ge", "Ge", "Ge", "Ge", "Ge", "Ge", "Ge", "Ge", "Ge", "Ge", "Ge", "Ge", "Ge", "Ge", "Zr", "Zr", "Ge", "Ni", "Ge", "Ge", "Ge", "Ge", "Ge", "Ni", "Ni", "Ge", "Ni", "Ni", "Ge", "Ni", "Ni", "Ni", "Ni", "Zr", "Ni", "Zr", "Zr", "Zr", "Ni", "Zr", "Zr", "Ni", "Zr", "Ni", "Ni", "Zr", "Ni", "Ni", "Ni", "Ni", "Ni", "Ni", "Ni", "Ni", "Ni", "Ni", "Ni", "Ni", "Ni", "Ni", "Ni", "Ni", "Ni", "Ni", "Ni", "Ni", "Ni", "Zr", "Zr", "Zr", "Zr", "Zr", "Zr", "Zr", "Zr", "Ni", "Ni", "Ni", "Ni", "Ni", "Ni", "Ni", "Ni", "Ni", "Ni", "Ni", "Ni"], "cartesian_positions_angstrom": [[-4.301, 5.509, -16.94], [-6.629, 4.807, -16.918], [-5.271, 9.813, -16.887], [-0.608, 2.004, -16.896], [1.751, 2.68, -16.885], [0.723, 6.889, -16.881], [-1.615, 6.206, -16.877], [-7.598, 9.104, -16.862], [0.071, 4.433, -16.409], [-3.498, 7.988, -16.238], [-5.965, 7.34, -16.19], [-10.947, 5.986, -16.169], [-2.478, 3.753, -16.106], [2.613, 5.123, -16.071], [-8.452, 6.603, -16.059], [-4.978, 2.932, -16.146], [-1.946, 1.617, -14.745], [-5.381, 5.226, -14.685], [-2.89, 5.959, -14.587], [-6.381, 9.536, -14.55], [-7.769, 4.375, -14.509], [0.456, 2.649, -14.534], [-0.282, 6.113, -14.503], [-8.857, 8.744, -14.438], [-0.038, 0.135, -13.939], [-9.722, 6.484, -13.795], [-4.612, 7.608, -13.72], [-7.141, 6.835, -13.694], [-2.21, 8.14, -13.79], [-3.935, 2.966, -13.765], [-1.792, 3.93, -13.465], [1.868, 5.101, -13.336], [-3.663, 5.034, -12.522], [-2.209, 1.759, -12.504], [-8.568, 5.072, -12.438], [-9.946, 8.334, -12.206], [0.02, 4.314, -12.14], [-8.037, 10.007, -12.136], [-6.123, 8.298, -12.055], [-6.132, 4.095, -11.718], [-1.983, 7.325, -10.243], [-2.032, 1.299, -10.068], [-3.93, 5.753, -10.085], [-0.099, 5.66, -10.034], [-7.998, 11.311, -10.034], [-10.036, 7.128, -10.022], [-5.991, 7.118, -9.947], [-8.029, 5.694, -9.981], [-1.98, 8.466, -8.05], [-2.02, 2.806, -8.079], [-4.003, 4.263, -8.067], [-0.046, 4.259, -8.025], [1.982, 2.863, -8.012], [-8.035, 9.935, -8.014], [-6.024, 8.541, -7.967], [-7.995, 4.222, -8.0], [-6.02, 7.095, -6.02], [-2.007, 7.095, -6.02], [-10.033, 7.095, -6.02], [-2.007, 1.419, -6.02], [-8.027, 5.676, -6.02], [-4.013, 5.676, -6.02], [0.0, 0.0, -6.02], [0.0, 5.676, -6.02], [-8.027, 4.257, -4.013], [-4.013, 4.257, -4.013], [-8.027, 9.932, -4.013], [0.0, 4.257, -4.013], [-6.02, 8.514, -4.013], [-6.02, 2.838, -4.013], [2.007, 2.838, -4.013], [-2.007, 2.838, -4.013], [-6.02, 7.095, -2.007], [-2.007, 7.095, -2.007], [-10.033, 7.095, -2.007], [-2.007, 1.419, -2.007], [-8.027, 5.676, -2.007], [-4.013, 5.676, -2.007], [0.0, 0.0, -2.007], [0.0, 5.676, -2.007], [-8.027, 4.257, 0.0], [-4.013, 4.257, 0.0], [-8.027, 9.932, 0.0], [0.0, 4.257, 0.0], [-6.02, 8.514, 0.0], [-6.02, 2.838, 0.0], [2.007, 2.838, 0.0], [-2.007, 2.838, 0.0], [-6.02, 7.095, 2.007], [-2.007, 7.095, 2.007], [-10.033, 7.095, 2.007], [-2.007, 1.419, 2.007], [-8.027, 5.676, 2.007], [-4.013, 5.676, 2.007], [0.0, 0.0, 2.007], [0.0, 5.676, 2.007], [-8.027, 4.257, 4.013], [-4.013, 4.257, 4.013], [-8.027, 9.932, 4.013], [0.0, 4.257, 4.013], [-6.02, 8.514, 4.013], [-6.02, 2.838, 4.013], [2.007, 2.838, 4.013], [-2.007, 2.838, 4.013], [-6.02, 7.095, 6.02], [-2.007, 7.095, 6.02], [-10.033, 7.095, 6.02], [-2.007, 1.419, 6.02], [-8.027, 5.676, 6.02], [-4.013, 5.676, 6.02], [0.0, 0.0, 6.02], [0.0, 5.676, 6.02], [-8.029, 9.904, 8.011], [-4.04, 4.264, 8.025], [-2.001, 2.908, 7.979], [1.986, 2.853, 8.02], [-2.015, 8.482, 8.078], [0.018, 4.315, 8.036], [-8.034, 4.269, 8.055], [-6.02, 8.484, 8.047], [-11.968, 5.699, 9.993], [-3.988, 5.633, 10.061], [-9.997, 7.156, 10.05], [-1.921, 7.044, 10.116], [-2.01, 1.534, 10.016], [-6.075, 7.004, 10.109], [-8.074, 5.585, 10.161], [0.045, 5.462, 10.24], [-5.026, 9.11, 11.588], [2.101, 5.187, 11.992], [-6.384, 2.827, 12.258], [-0.245, 7.362, 11.931], [-4.048, 4.196, 12.061], [-10.405, 8.158, 12.322], [-1.961, 2.569, 12.344], [-7.266, 10.592, 12.444], [-6.637, 7.098, 12.806], [-8.39, 8.464, 13.456], [-0.112, 1.425, 13.437], [-0.659, 5.869, 13.734], [-5.616, 4.762, 13.762], [-2.998, 5.343, 13.918], [-7.955, 4.105, 14.022], [-6.225, 9.219, 14.102], [1.622, 6.573, 14.034], [-2.288, 7.835, 14.572], [-1.323, 3.462, 14.489], [-9.864, 6.264, 14.58], [-8.373, 10.636, 14.655], [-3.875, 2.95, 14.731], [1.27, 3.875, 14.76], [-4.718, 7.083, 14.838], [-7.315, 6.288, 14.873], [-0.792, 1.394, 16.174], [-7.791, 8.533, 16.215], [-5.248, 9.289, 16.402], [-1.78, 5.639, 16.299], [0.707, 6.298, 16.332], [-4.264, 4.969, 16.438], [-6.717, 4.224, 16.423], [-10.315, 7.8, 16.585], [-10.968, 5.349, 16.986], [2.401, 4.574, 17.043], [-2.616, 3.144, 17.028], [-8.62, 6.036, 17.04], [0.038, 3.873, 17.067], [-5.943, 6.76, 17.08], [-4.933, 2.434, 17.07], [-3.601, 7.425, 17.121], [-5.434, 4.603, 18.565], [-6.454, 8.876, 18.478], [0.517, 1.743, 18.55], [-0.434, 5.996, 18.495], [-8.12, 3.882, 18.539], [-9.088, 8.159, 18.555], [-2.11, 1.03, 18.448], [-3.091, 5.29, 18.53], [-4.785, 7.082, 19.235], [-9.803, 5.668, 19.173], [1.242, 4.233, 19.196], [-3.768, 2.801, 19.2], [-7.304, 6.375, 19.304], [-8.286, 10.634, 19.296], [-1.273, 3.515, 19.292], [-2.256, 7.772, 19.328], [-4.27, 4.945, 20.834], [-5.29, 9.23, 20.811], [-10.281, 7.787, 20.829], [0.744, 6.35, 20.811], [-6.792, 4.236, 20.904], [-7.788, 8.516, 20.934], [-0.761, 1.397, 20.928], [-1.767, 5.639, 20.934], [-3.436, 7.431, 21.618], [-8.464, 6.031, 21.645], [2.596, 4.615, 21.65], [-2.479, 3.155, 21.56], [-6.135, 6.729, 21.587], [-11.119, 5.323, 21.642], [-0.05, 3.876, 21.565], [-5.123, 2.433, 21.658]]}}, {"contact_face": "(11-21)", "contact_strains_percent": [4.5, -4.7], "area_angstrom2": 91.1, "formula": "Ge101Ni66Zr23", "electron_barrier_eV": 0.48, "hole_barrier_eV": 0.17, "interface_energy_J_per_m2": 0.71, "rough_electron_barriers_at_the_semiconductors_upper_and_lower_faces_from_the_field_in_its_middle_eV": [0.34, 0.63], "depth_of_the_deepest_atom_whose_bonding_differs_from_the_bulks_angstrom": 3.9, "k_mesh": [4, 2, 1], "largest_force_eV_per_angstrom": 0.092, "relaxation_settled": true, "thickest_mixed_layer_angstrom": 2.2, "contact_atoms": 89, "contact_atoms_over_3.6_angstrom_from_the_semiconductors": 48, "structure_from_the_learned_potential": {"lattice_angstrom": [[4.013, 5.676, 0.0], [-12.04, 5.676, 0.0], [4.746, -0.616, 37.299]], "species": ["Ni", "Zr", "Ni", "Zr", "Ni", "Ni", "Ni", "Ni", "Ni", "Ni", "Ni", "Ni", "Zr", "Zr", "Ni", "Ni", "Ni", "Ni", "Ni", "Zr", "Ge", "Ni", "Zr", "Ge", "Ge", "Ni", "Ge", "Ge", "Ge", "Ni", "Ge", "Ge", "Ni", "Ge", "Ge", "Ge", "Ge", "Ge", "Ge", "Ge", "Ge", "Ge", "Ge", "Ge", "Ge", "Ge", "Ge", "Ge", "Ge", "Ge", "Ge", "Ge", "Ge", "Ge", "Ge", "Ge", "Ge", "Ge", "Ge", "Ge", "Ge", "Ge", "Ge", "Ge", "Ge", "Ge", "Ge", "Ge", "Ge", "Ge", "Ge", "Ge", "Ge", "Ge", "Ge", "Ge", "Ge", "Ge", "Ge", "Ge", "Ge", "Ge", "Ge", "Ge", "Ge", "Ge", "Ge", "Ge", "Ge", "Ge", "Ge", "Ge", "Ge", "Ge", "Ge", "Ge", "Ge", "Ge", "Ge", "Ge", "Ge", "Ge", "Ge", "Ge", "Ge", "Ge", "Ge", "Ge", "Ge", "Ge", "Ge", "Ge", "Ge", "Ge", "Ge", "Ge", "Ge", "Ge", "Ge", "Ge", "Zr", "Ge", "Ni", "Ge", "Ge", "Ge", "Ni", "Ni", "Zr", "Ni", "Zr", "Ni", "Ge", "Ge", "Zr", "Ni", "Ni", "Ni", "Zr", "Ni", "Ni", "Ni", "Ni", "Ni", "Zr", "Zr", "Ni", "Ni", "Ni", "Ni", "Ni", "Ni", "Ni", "Ni", "Zr", "Zr", "Ni", "Ni", "Ni", "Ni", "Zr", "Zr", "Ni", "Ni", "Ni", "Ni", "Ni", "Ni", "Ni", "Ni", "Zr", "Zr", "Ni", "Ni", "Ni", "Ni", "Zr", "Zr", "Ni", "Ni", "Ni", "Ni", "Ni", "Ni", "Ni", "Ni", "Zr", "Zr", "Ni", "Ni"], "cartesian_positions_angstrom": [[-2.109, 3.276, -15.974], [-5.316, 6.144, -15.74], [-8.053, 6.146, -15.648], [0.755, 3.443, -15.622], [-0.406, 7.556, -15.646], [-6.36, 10.438, -15.592], [3.073, 4.843, -15.567], [-2.874, 7.527, -15.433], [-0.778, 1.53, -14.858], [-10.196, 7.0, -14.75], [-4.325, 4.023, -14.722], [-6.816, 4.088, -14.488], [-1.889, 5.211, -14.505], [-7.842, 8.502, -14.406], [-5.082, 8.46, -14.395], [0.703, 5.84, -14.385], [-2.666, 2.613, -13.793], [-7.652, 11.195, -13.569], [-6.508, 6.499, -13.485], [-8.919, 5.176, -13.245], [-3.761, 6.843, -13.258], [2.154, 4.211, -13.209], [-1.032, 7.765, -12.95], [-1.598, 0.835, -12.812], [-10.28, 7.697, -12.529], [-3.75, 4.604, -12.365], [-6.008, 4.616, -12.344], [0.053, 4.722, -12.3], [-5.891, 8.295, -12.043], [-3.576, 8.764, -11.781], [-7.987, 9.751, -11.753], [-1.962, 3.339, -11.721], [-8.023, 7.258, -11.519], [-7.958, 5.162, -10.317], [-2.212, 7.338, -10.197], [-3.93, 5.533, -10.189], [-0.046, 5.956, -10.15], [-9.937, 7.021, -10.098], [-1.9, 1.5, -10.003], [-6.042, 6.882, -9.949], [-7.952, 11.304, -9.873], [-0.004, 4.375, -8.134], [1.983, 2.848, -8.085], [-4.012, 4.263, -8.063], [-6.021, 8.444, -8.033], [-2.003, 8.503, -8.038], [-8.041, 4.215, -8.023], [-1.976, 2.896, -7.98], [-8.011, 9.866, -7.939], [-6.02, 7.095, -6.02], [-2.007, 7.095, -6.02], [-10.033, 7.095, -6.02], [-2.007, 1.419, -6.02], [-8.027, 5.676, -6.02], [-4.013, 5.676, -6.02], [0.0, 0.0, -6.02], [0.0, 5.676, -6.02], [-8.027, 4.257, -4.013], [-4.013, 4.257, -4.013], [-8.027, 9.932, -4.013], [0.0, 4.257, -4.013], [-6.02, 8.514, -4.013], [-6.02, 2.838, -4.013], [2.007, 2.838, -4.013], [-2.007, 2.838, -4.013], [-6.02, 7.095, -2.007], [-2.007, 7.095, -2.007], [-10.033, 7.095, -2.007], [-2.007, 1.419, -2.007], [-8.027, 5.676, -2.007], [-4.013, 5.676, -2.007], [0.0, 0.0, -2.007], [0.0, 5.676, -2.007], [-8.027, 4.257, 0.0], [-4.013, 4.257, 0.0], [-8.027, 9.932, 0.0], [0.0, 4.257, 0.0], [-6.02, 8.514, 0.0], [-6.02, 2.838, 0.0], [2.007, 2.838, 0.0], [-2.007, 2.838, 0.0], [-6.02, 7.095, 2.007], [-2.007, 7.095, 2.007], [-10.033, 7.095, 2.007], [-2.007, 1.419, 2.007], [-8.027, 5.676, 2.007], [-4.013, 5.676, 2.007], [0.0, 0.0, 2.007], [0.0, 5.676, 2.007], [-8.027, 4.257, 4.013], [-4.013, 4.257, 4.013], [-8.027, 9.932, 4.013], [0.0, 4.257, 4.013], [-6.02, 8.514, 4.013], [-6.02, 2.838, 4.013], [2.007, 2.838, 4.013], [-2.007, 2.838, 4.013], [-6.02, 7.095, 6.02], [-2.007, 7.095, 6.02], [-10.033, 7.095, 6.02], [-2.007, 1.419, 6.02], [-8.027, 5.676, 6.02], [-4.013, 5.676, 6.02], [0.0, 0.0, 6.02], [0.0, 5.676, 6.02], [-6.052, 8.521, 7.959], [-0.006, 4.229, 7.995], [-6.035, 2.893, 7.981], [-3.998, 4.272, 8.042], [-2.021, 2.832, 8.054], [-8.018, 9.999, 8.11], [-8.071, 4.275, 8.082], [-10.052, 8.452, 8.104], [-6.158, 6.784, 9.684], [-0.087, 5.792, 9.916], [-2.056, 7.366, 10.125], [-3.999, 5.652, 10.139], [-1.978, 1.622, 10.204], [-10.122, 7.306, 10.366], [-6.888, 10.592, 10.542], [2.392, 4.533, 10.492], [-8.249, 5.181, 10.418], [-7.921, 7.458, 11.106], [-4.036, 2.99, 11.428], [-5.598, 7.334, 12.073], [0.155, 4.539, 12.157], [-5.212, 9.657, 12.322], [-4.136, 5.19, 12.472], [-0.164, 1.127, 12.438], [1.197, 6.838, 12.476], [-6.554, 3.822, 12.433], [-10.065, 8.365, 12.487], [-7.87, 9.262, 12.599], [-2.003, 6.305, 12.706], [-8.614, 6.339, 13.578], [2.281, 4.886, 13.57], [-3.831, 7.591, 13.677], [-0.761, 7.991, 13.679], [-2.42, 3.533, 13.705], [-6.862, 10.786, 13.881], [-6.005, 6.053, 13.913], [0.129, 3.299, 14.015], [-8.672, 8.647, 14.779], [-2.658, 5.763, 14.915], [-5.929, 8.613, 14.85], [0.127, 5.829, 14.841], [-4.815, 4.365, 14.874], [-10.777, 7.235, 14.886], [-1.435, 1.52, 14.879], [-7.532, 4.355, 14.866], [1.357, 3.833, 15.966], [-4.726, 6.617, 15.928], [-7.336, 6.592, 15.923], [-1.286, 3.773, 16.01], [3.687, 5.245, 16.021], [-2.318, 8.076, 15.969], [-9.583, 5.253, 16.023], [-3.56, 2.438, 16.001], [-0.155, 1.915, 17.023], [-6.21, 4.748, 16.96], [-9.456, 7.588, 17.128], [-3.501, 4.744, 17.194], [1.517, 6.249, 17.098], [-4.479, 9.065, 17.09], [-7.072, 9.041, 17.203], [-1.101, 6.206, 17.192], [-2.292, 2.746, 18.154], [-8.284, 5.576, 18.116], [-10.915, 5.558, 18.212], [-4.896, 2.721, 18.229], [0.075, 4.205, 18.242], [-5.902, 7.016, 18.243], [2.823, 4.195, 18.317], [-3.188, 7.064, 18.356], [0.218, 6.564, 19.253], [-5.749, 9.374, 19.269], [-1.07, 0.87, 19.38], [-7.012, 3.752, 19.371], [-2.081, 5.211, 19.417], [-8.042, 8.024, 19.346], [1.277, 2.304, 19.388], [-4.626, 5.202, 19.57], [-1.881, 7.42, 20.467], [-7.913, 10.214, 20.406], [1.522, 4.524, 20.441], [-4.434, 7.413, 20.542], [-3.493, 3.138, 20.543], [-9.556, 5.969, 20.427], [-0.839, 3.129, 20.569], [-6.752, 6.028, 20.534]]}, "structure_relaxed_in_r2scan": {"lattice_angstrom": [[4.013, 5.676, 0.0], [-12.04, 5.676, 0.0], [4.719, -0.596, 37.26]], "species": ["Ni", "Zr", "Ni", "Zr", "Ni", "Ni", "Ni", "Ni", "Ni", "Ni", "Ni", "Ni", "Zr", "Zr", "Ni", "Ni", "Ni", "Ni", "Ni", "Zr", "Ge", "Ni", "Zr", "Ge", "Ge", "Ni", "Ge", "Ge", "Ge", "Ni", "Ge", "Ge", "Ni", "Ge", "Ge", "Ge", "Ge", "Ge", "Ge", "Ge", "Ge", "Ge", "Ge", "Ge", "Ge", "Ge", "Ge", "Ge", "Ge", "Ge", "Ge", "Ge", "Ge", "Ge", "Ge", "Ge", "Ge", "Ge", "Ge", "Ge", "Ge", "Ge", "Ge", "Ge", "Ge", "Ge", "Ge", "Ge", "Ge", "Ge", "Ge", "Ge", "Ge", "Ge", "Ge", "Ge", "Ge", "Ge", "Ge", "Ge", "Ge", "Ge", "Ge", "Ge", "Ge", "Ge", "Ge", "Ge", "Ge", "Ge", "Ge", "Ge", "Ge", "Ge", "Ge", "Ge", "Ge", "Ge", "Ge", "Ge", "Ge", "Ge", "Ge", "Ge", "Ge", "Ge", "Ge", "Ge", "Ge", "Ge", "Ge", "Ge", "Ge", "Ge", "Ge", "Ge", "Ge", "Ge", "Ge", "Ge", "Zr", "Ge", "Ni", "Ge", "Ge", "Ge", "Ni", "Ni", "Zr", "Ni", "Zr", "Ni", "Ge", "Ge", "Zr", "Ni", "Ni", "Ni", "Zr", "Ni", "Ni", "Ni", "Ni", "Ni", "Zr", "Zr", "Ni", "Ni", "Ni", "Ni", "Ni", "Ni", "Ni", "Ni", "Zr", "Zr", "Ni", "Ni", "Ni", "Ni", "Zr", "Zr", "Ni", "Ni", "Ni", "Ni", "Ni", "Ni", "Ni", "Ni", "Zr", "Zr", "Ni", "Ni", "Ni", "Ni", "Zr", "Zr", "Ni", "Ni", "Ni", "Ni", "Ni", "Ni", "Ni", "Ni", "Zr", "Zr", "Ni", "Ni"], "cartesian_positions_angstrom": [[-2.072, 3.281, -15.955], [-5.312, 6.129, -15.724], [-8.047, 6.129, -15.631], [0.755, 3.432, -15.616], [-0.408, 7.553, -15.646], [-6.342, 10.422, -15.572], [3.09, 4.815, -15.573], [-2.884, 7.526, -15.471], [-0.781, 1.508, -14.841], [-10.199, 6.987, -14.724], [-4.276, 4.027, -14.729], [-6.79, 4.066, -14.453], [-1.863, 5.236, -14.531], [-7.848, 8.463, -14.396], [-5.061, 8.45, -14.393], [0.721, 5.846, -14.391], [-2.637, 2.623, -13.775], [-7.645, 11.146, -13.558], [-6.466, 6.497, -13.474], [-8.911, 5.17, -13.234], [-3.75, 6.84, -13.278], [2.149, 4.229, -13.251], [-1.026, 7.812, -12.942], [-1.561, 0.833, -12.79], [-10.246, 7.742, -12.523], [-3.75, 4.604, -12.361], [-6.009, 4.648, -12.29], [0.066, 4.734, -12.302], [-5.863, 8.296, -12.024], [-3.537, 8.748, -11.81], [-8.03, 9.685, -11.745], [-1.94, 3.346, -11.709], [-7.984, 7.211, -11.483], [-7.936, 5.131, -10.314], [-2.212, 7.351, -10.202], [-3.914, 5.545, -10.177], [-0.042, 5.946, -10.139], [-9.977, 7.053, -10.131], [-1.895, 1.512, -9.972], [-6.033, 6.875, -9.926], [-7.958, 11.288, -9.893], [-0.01, 4.369, -8.116], [1.981, 2.843, -8.083], [-4.031, 4.27, -8.059], [-6.024, 8.444, -8.021], [-2.013, 8.502, -8.032], [-8.049, 4.218, -8.013], [-1.994, 2.907, -7.961], [-8.017, 9.87, -7.937], [-6.02, 7.095, -6.02], [-2.007, 7.095, -6.02], [-10.033, 7.095, -6.02], [-2.007, 1.419, -6.02], [-8.027, 5.676, -6.02], [-4.013, 5.676, -6.02], [0.0, 0.0, -6.02], [0.0, 5.676, -6.02], [-8.027, 4.257, -4.013], [-4.013, 4.257, -4.013], [-8.027, 9.932, -4.013], [0.0, 4.257, -4.013], [-6.02, 8.514, -4.013], [-6.02, 2.838, -4.013], [2.007, 2.838, -4.013], [-2.007, 2.838, -4.013], [-6.02, 7.095, -2.007], [-2.007, 7.095, -2.007], [-10.033, 7.095, -2.007], [-2.007, 1.419, -2.007], [-8.027, 5.676, -2.007], [-4.013, 5.676, -2.007], [0.0, 0.0, -2.007], [0.0, 5.676, -2.007], [-8.027, 4.257, 0.0], [-4.013, 4.257, 0.0], [-8.027, 9.932, 0.0], [0.0, 4.257, 0.0], [-6.02, 8.514, 0.0], [-6.02, 2.838, 0.0], [2.007, 2.838, 0.0], [-2.007, 2.838, 0.0], [-6.02, 7.095, 2.007], [-2.007, 7.095, 2.007], [-10.033, 7.095, 2.007], [-2.007, 1.419, 2.007], [-8.027, 5.676, 2.007], [-4.013, 5.676, 2.007], [0.0, 0.0, 2.007], [0.0, 5.676, 2.007], [-8.027, 4.257, 4.013], [-4.013, 4.257, 4.013], [-8.027, 9.932, 4.013], [0.0, 4.257, 4.013], [-6.02, 8.514, 4.013], [-6.02, 2.838, 4.013], [2.007, 2.838, 4.013], [-2.007, 2.838, 4.013], [-6.02, 7.095, 6.02], [-2.007, 7.095, 6.02], [-10.033, 7.095, 6.02], [-2.007, 1.419, 6.02], [-8.027, 5.676, 6.02], [-4.013, 5.676, 6.02], [0.0, 0.0, 6.02], [0.0, 5.676, 6.02], [-6.074, 8.52, 7.959], [-0.025, 4.176, 7.95], [-6.029, 2.879, 7.978], [-4.023, 4.289, 8.051], [-2.065, 2.813, 8.06], [-8.026, 10.009, 8.114], [-8.071, 4.254, 8.061], [-10.049, 8.439, 8.094], [-6.114, 6.812, 9.711], [-0.045, 5.747, 9.832], [-1.996, 7.268, 10.066], [-3.98, 5.651, 10.142], [-1.984, 1.568, 10.2], [-10.174, 7.321, 10.379], [-6.895, 10.606, 10.549], [2.38, 4.465, 10.482], [-8.253, 5.178, 10.379], [-7.958, 7.415, 11.078], [-4.071, 2.985, 11.444], [-5.616, 7.395, 12.077], [0.163, 4.675, 12.176], [-5.174, 9.72, 12.294], [-4.126, 5.251, 12.503], [-0.168, 1.187, 12.402], [1.224, 6.93, 12.508], [-6.493, 3.897, 12.518], [-10.034, 8.373, 12.542], [-7.843, 9.228, 12.543], [-1.98, 6.347, 12.645], [-8.631, 6.336, 13.595], [2.355, 4.93, 13.531], [-3.799, 7.631, 13.663], [-0.766, 7.993, 13.71], [-2.436, 3.584, 13.735], [-6.918, 10.794, 13.827], [-6.007, 6.111, 13.913], [0.133, 3.349, 13.977], [-8.652, 8.668, 14.771], [-2.624, 5.838, 14.89], [-5.913, 8.653, 14.831], [0.172, 5.869, 14.852], [-4.813, 4.416, 14.887], [-10.798, 7.266, 14.863], [-1.41, 1.566, 14.862], [-7.518, 4.38, 14.878], [1.363, 3.849, 15.941], [-4.702, 6.663, 15.914], [-7.327, 6.622, 15.923], [-1.27, 3.819, 15.992], [3.691, 5.273, 16.003], [-2.292, 8.115, 15.986], [-9.587, 5.272, 15.998], [-3.536, 2.471, 16.005], [-0.152, 1.945, 17.008], [-6.192, 4.777, 16.991], [-9.463, 7.611, 17.112], [-3.474, 4.783, 17.171], [1.527, 6.27, 17.092], [-4.487, 9.084, 17.077], [-7.085, 9.043, 17.164], [-1.091, 6.229, 17.186], [-2.275, 2.776, 18.144], [-8.295, 5.594, 18.101], [-10.906, 5.564, 18.185], [-4.881, 2.749, 18.227], [0.079, 4.227, 18.223], [-5.904, 7.032, 18.219], [2.822, 4.211, 18.29], [-3.182, 7.091, 18.338], [0.239, 6.58, 19.257], [-5.757, 9.38, 19.257], [-1.046, 0.894, 19.346], [-7.028, 3.766, 19.363], [-2.081, 5.23, 19.403], [-8.048, 8.03, 19.327], [1.288, 2.333, 19.374], [-4.643, 5.201, 19.522], [-1.887, 7.437, 20.461], [-7.916, 10.225, 20.367], [1.528, 4.559, 20.419], [-4.45, 7.419, 20.515], [-3.499, 3.152, 20.515], [-9.578, 5.98, 20.406], [-0.844, 3.152, 20.54], [-6.761, 6.047, 20.513]]}}], "notes_on_the_results": {"notes": ["in all of its cells the two crystals have mixed, so the interface isn't abrupt: the barrier there is that of the mixed layer found, and not of the contact's own crystal and face, and the interface energy includes the heat of that reaction, as far as this thin cell and short search let it go", "the search could add or remove atoms at the chemical potentials given, as if from a reservoir, and the interface energy includes what that gained; had the two crystals been their only source, with pure elements left over, the same cells would give 0.90 J/m², or less if those elements reacted in turn"]}, "run_times": ["structure search with the learned potential PET-MAD, 2 runs (190 to 201 atoms): 1,236 to 1,247 s each on 16 vCPUs (AMD EPYC).", "r²SCAN relaxation in our DFT code, 2 runs (190 to 201 atoms): 480 to 674 s each on 60 vCPUs (AMD EPYC, Intel Xeon).", "r²SCAN single point in our DFT code (201 atoms): 669 s on 60 vCPUs (AMD EPYC).", "r²SCAN single point in our DFT code (190 atoms): 164 s on 60 vCPUs (AMD EPYC)."]}